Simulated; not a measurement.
{"formula": "Ba2AgIn", "space_group": "P4/mmm", "property": "optical response and colour of a metal", "method": {"name": "r²SCAN", "program": "dft", "known_error": "In our tests on 21 metals, its reflectance near 633 nm missed the measured one by 4 percentage points in the median, but by 19 to 28 in copper, TiN and AuAl₂, and in an earlier test by 38 in VN."}, "notes": ["The spectrum is that of independent particles, without local fields or spin–orbit coupling. The free electrons' damping isn't calculated, but taken as 0.1 eV. The transitions between bands are smeared by 0.1 eV, and their lifetimes, which would smooth peaks and dips, are left out.", "A reflectance is a flat surface's at normal incidence, and the colour is that of its mirror reflection in daylight. They and ε are means over polarisations. The film is free-standing and has that mean ε, and the sunlight is AM1.5G. The sphere is far smaller than the wavelength, and a value for a range is a mean over photon energy. The dip is the lowest clear local minimum from 390 to 750 nm, and its place is only rough.", "r²SCAN puts the filled d bands of Ag too high, so any transitions from them begin too low, in a true metal by some tenths of an eV.", "The lowest plasmon is taken as the first energy at which ε₁ rises through zero with an ε₂ under 2, or under 5 if that zero is sharp. The strongest peak of energy loss can lie far higher. Over 8 eV ε₁ often grazes zero, so the plasmon can be many eV wide, and another zero could have counted. Its energy hasn't been tested against measurement."], "structure": {"cell": {"a": 6.019, "c": 4.04}, "sites": [["Ba", "2e", 0, 0.5, 0.5], ["Ag", "1a", 0, 0, 0], ["In", "1c", 0.5, 0.5, 0]], "relaxed_in": "r²SCAN", "starting_structure": "a calculated one from the Alexandria database"}, "values": {"unscreened_plasma_energy_of_free_electrons_eV": 3.4, "least_unscreened_plasma_energy_over_polarisations_eV": 3.3, "polarisation_of_plasmon_and_onset": "none, as they are those of the mean ε", "lowest_plasmon_eV": 8.96, "interband_onset_eV": null, "reflectance_percent": {"450 nm": 51, "550 nm": 41, "633 nm": 46, "650 nm": 49}, "permittivity_at_633_nm": {"ε1": -2.4, "ε2": 7.3}, "dip_in_reflectance": {"wavelength_nm": 550, "reflectance_percent": 41}, "interband_ε2": {"0.5 eV": 37, "0.75 eV": 58, "1 eV": 35, "1.25 eV": 16, "1.5 eV": 13, "2 eV": 7.3, "3 eV": 6.8, "5 eV": 3.7}, "plasmonic_quality_−ε1/ε2_at_633_nm": 0.33, "colour_CIELAB": {"L*": 72, "a*": 5, "b*": -8, "C*": 9}, "sunlight_absorbed_by_an_opaque_piece_percent": 41, "daylight_through_a_10_nm_film_percent": 43, "width_of_hyperbolic_range_eV": 0.0, "absorption_of_a_small_sphere_in_water_um2_per_um3": {"400 to 700 nm": 31, "700 to 1350 nm": 8.0}, "mean_interband_ε2_from_800_to_2500_nm": 33}, "ground_state": {"method": "r²SCAN", "program": "dft", "energy_above_hull_meV_per_atom": 51, "magnetic_order": "none"}, "notes_on_the_results": {"notes": ["The free electrons' plasma energy is 3.40 eV (3.3 across c and 3.6 along c). The mean ε₁ first rises through zero at 0.56 eV, but with an ε₂ of 45 that is too damped to count as a plasmon. The lowest zero that is sharp, or has little loss, is the plasmon at 8.96 eV.", "Up to 8 eV, the mean ε₂ of the transitions between bands has local peaks of 60 at 0.8 eV, 11 at 2.5 eV and 4.9 at 4.3 eV. It is already over 1 at 0.3 eV, the lowest energy that is looked at, so no onset is given. A clear window, in which it stays under 1 just above the plasmon, is looked for only where the plasmon lies under 5 eV.", "At 633 nm, by axis, ε is −3.4 + 6.9i across c and −0.41 + 8.0i along c. Depending on the polarisation, it reflects 50% across c and 40% along c, a contrast of 10 points.", "Between 0.5 and 5 eV, a small sphere of it in water absorbs with its most prominent peak at 3.45 eV, where its cross-section for each volume is 83 μm² per μm³ and ε is −2.1 + 3.9i. By 5 eV that cross-section has risen further, to 118. The sphere's plasmon needs ε₁ near −3.5 and a small ε₂.", "From 1.99 eV to 2.20 eV, ε₁ is negative for one polarisation and positive for another, and that is the widest of several such stretches. But to count as hyperbolic it has to be larger in size than ε₂ in both, and no such range is 0.05 eV wide. Within that stretch it comes nearest at 2.08 eV, where ε is −1.8 + 7.1i across c and 0.74 + 9.9i along c.", "The remaining notes are on the crystal's structure and ground state.", "Another structure of this formula, one from Alexandria in space group P2_1/m, lies 20 meV per atom below the crystal."]}, "run_times": {"this_property": ["r²SCAN single point with independent-particle optics (4 atoms, 400 k-points, 200-point k-mesh for the optics, 78 bands, k·p interpolation between the k-points): 43 s on 4 vCPUs (Intel Xeon)."]}}